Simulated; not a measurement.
{"formula": "TiPd4Zn2In", "space_group": "P4/mmm", "property": "orbital make-up of the electronic states", "method": {"name": "r²SCAN, with Löwdin's projections of the states", "program": "our DFT code", "known_error": "In our tests on 61 crystals, our DFT code and VASP agreed within 0.05 eV on a centre and 1 point on a share nine times in ten, but another choice of orbitals often changes a share by 10 to 60% of itself, and typically moves a centre by 0.1 eV, or by 0.3 for an early metal's d and 0.7 for a metal's p."}, "notes": ["Our DFT code projects the states on free atoms' orbitals, made orthogonal by Löwdin's method, and our own script averages over energy, so counts and shares are approximate.", "A shell's centre is the mean energy of the middle 80% of its filled states, over all its element's atoms, and its marks are the means around their 10% and 90% points. Its count includes its share of the bonds, so a formally empty shell has one too.", "In our tests against measurement (in arXiv:1505.05245 and arXiv:2007.11150), r²SCAN put the d states of Zn and Cd 1.6 to 3.2 eV too high.", "Energies are from the Fermi level, and states are counted down to −12 eV, or −17 for Ti 3d, Zn 3d, In 5s and In 5p. A shell may have gaps between its marks, so its centre is a mean and needn't be a level. Weight in a distant band can pull a mark far out, and the centre too.", "Densities of states are of both spins, and are converged to about 5%, except beside narrow peaks and in dips. Those at the Fermi level are averaged over about 0.1 eV, so beside a steep edge they take in its tail.", "The rest of the states lies in shells that aren't named, such as most elements' outer s, or in no orbital, as between the atoms. Most metals' empty p shells aren't projected on, so their neighbours' counts and shares take in part of that weight.", "These states are calculated without spin–orbit coupling, which would split In 5p."], "values": {"filled_shells": {"Ti 3d": {"electrons_per_atom": 2.8, "centre_eV": -2.32, "lower_mark_eV": -5.0, "upper_mark_eV": -0.2}, "Pd 4d": {"electrons_per_atom": 9.4, "centre_eV": -3.59, "lower_mark_eV": -5.2, "upper_mark_eV": -2.2}, "Zn 3d": {"electrons_per_atom": 10.0, "centre_eV": -7.49, "lower_mark_eV": -7.7, "upper_mark_eV": -6.9}, "In 5s": {"electrons_per_atom": 1.2, "centre_eV": -6.82, "lower_mark_eV": -8.9, "upper_mark_eV": -2.1}, "In 5p": {"electrons_per_atom": 2.6, "centre_eV": -3.81, "lower_mark_eV": -7.0, "upper_mark_eV": -0.6}}, "states_at_the_fermi_level_per_eV_per_atom": 0.51, "mean_states_per_eV_per_atom_in_ranges_from_the_fermi_level": {"−1.5 to 0 eV": 0.39, "−0.3 to 0 eV": 0.53, "0 to 0.3 eV": 0.64, "0 to 1.5 eV": 0.67}, "shares_at_the_fermi_level_percent": {"Ti 3d": 37, "Pd 4d": 23, "In 5p": 9, "In 5s": 2, "the rest": 28}, "states_at_the_fermi_level_per_eV_per_atom_of_its_element": {"Ti 3d": 1.52, "Pd 4d": 0.23, "Zn 3d": 0.006, "In 5s": 0.073, "In 5p": 0.38}}, "structure": {"cell": {"a": 4.53, "c": 5.938}, "sites": [["Ti", "1a", 0, 0, 0], ["Pd", "4i", 0, 0.5, 0.2452], ["Zn", "1b", 0, 0, 0.5], ["Zn", "1c", 0.5, 0.5, 0], ["In", "1d", 0.5, 0.5, 0.5]], "relaxed_in": "r²SCAN", "starting_structure": "a calculated one from the Open Quantum Materials Database"}, "ground_state": {"method": "r²SCAN", "program": "our DFT code", "energy_above_hull_meV_per_atom": 48, "magnetic_order": "none"}, "notes_on_the_results": {"notes": ["Within 1.5 eV of the Fermi level the density of states, per eV and atom and averaged over about 0.1 eV, is highest (1.14) at +1.40 eV. Within 1.5 eV of the Fermi level it is lowest (0.19) at −1.40 eV."]}, "run_times": {"this_property": ["Our DFT code, r²SCAN single point with density of states (8 atoms, 384 k-points, 2,475-point k-mesh for the density of states): 16 s on 16 vCPUs (AMD EPYC)."]}}